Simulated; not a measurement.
{"formula": "BaMgGa", "space_group": "Pnma", "property": "relaxed structure and formation energy", "method": {"name": "r²SCAN", "program": "dft", "known_error": "On alloys and other crystals with few anions or none in our tests, it missed measured formation enthalpies by 0.05 eV per atom and volumes by 1.5% on average. Its competing phases and elements may have used any of our builds. Put on one zero, their energies agreed within 0.13 meV per atom in nine of ten, but about one magnetic run in fifty ended in another state."}, "notes": ["The hull is built from a list of measured and predicted phases of these elements, in the same method. Most of those were relaxed by a learned potential and then loosely by DFT, which in a few left the potential's cell as it was.", "The states at the Fermi level are averaged over about 0.1 eV.", "The formation energy is relative to bcc Ba, hcp Mg and α-Ga."], "structure": {"cell": {"a": 8.501, "b": 5.064, "c": 8.25}, "sites": [["Ba", "4c", 0.0085, 0.25, 0.1778], ["Mg", "4c", 0.151, 0.25, 0.5776], ["Ga", "4c", 0.3106, 0.25, 0.8961]], "relaxed_in": "r²SCAN", "before_relaxation": {"source": "a calculated one from the Alexandria database", "space_group": "Pnma", "cell": {"a": 8.549, "b": 5.177, "c": 8.183}, "sites": [["Ba", "4c", 0.0126, 0.25, 0.1877], ["Mg", "4c", 0.1657, 0.25, 0.5872], ["Ga", "4c", 0.3175, 0.25, 0.9083]]}}, "values": {"formation_energy_eV_per_atom": -0.325, "energy_above_hull_meV_per_atom": 47, "cohesive_energy_eV_per_atom": 2.52, "band_gap_eV": 0.0, "states_at_fermi_level_per_eV_per_atom": 0.94, "unenhanced_sommerfeld_coefficient_mJ_per_K2_per_mol_of_atoms": 2.23, "density_g_per_cm3": 4.33, "volume_Å3_per_atom": 29.59, "magnetic_order": "none", "dimensions_of_bonding": 3, "is_polar": false, "nearest_neighbours_Å": {"Mg–Ga": 2.9, "Ba–Ga": 3.46}, "neighbours": {"Ba": "6 Ga at 3.46 to 3.90 Å, 6 Mg (3 at 3.51, 1 at 3.70 and 2 at 3.93 Å) and 2 Ba at 3.88 Å", "Mg": "4 Ga (1 at 2.90 and 3 at 2.96 Å), 6 Ba (3 at 3.51, 1 at 3.70 and 2 at 3.93 Å) and 2 Mg at 3.83 Å", "Ga": "4 Mg (1 at 2.90 and 3 at 2.96 Å) and 6 Ba at 3.46 to 3.90 Å"}, "lowest_mixture_of_other_formulas": [{"formula": "BaMg2Ga2", "space_group": "I4/mmm", "share_of_atoms": 0.469, "formation_energy_eV_per_atom": -0.389, "structure_is_from": "OQMD"}, {"formula": "Ba8Ga7", "space_group": "P2_13", "share_of_atoms": 0.312, "formation_energy_eV_per_atom": -0.468, "structure_is_from": "the Materials Project"}, {"formula": "BaMg2", "space_group": "P6_3/mmc", "share_of_atoms": 0.219, "formation_energy_eV_per_atom": -0.097, "structure_is_from": "the Materials Project"}], "energy_above_that_mixture_meV_per_atom": 25}, "notes_on_the_results": {"notes": ["DFT reaches this structure both by itself and after a learned potential has taken the relaxation's first steps. No distortion of lower symmetry was looked for, except any that an order of spins or orbitals brings, so the crystal may be unstable against one.", "The crystal lies 47 meV per atom above another structure of this formula, one from OQMD in space group P4/nmm. That structure has a formation energy of −0.372 eV per atom and 30.8 Å³ per atom, and is listed with 6 atoms in its primitive cell. On its own mesh of k-points, that structure's gap is zero in r²SCAN.", "No lower state came from starting with parallel or opposed spins."]}, "run_times": {"relaxation_and_ground_state": ["The learned potential PET-MAD, first guess at the structure, which DFT may not use (12 atoms): 21 s on 4 vCPUs (AMD EPYC).", "r²SCAN single point, 9 runs (12 atoms): from 10 s (90 k-points, light settings) to 77 s (90 k-points, spin-polarised, light settings) on 4 vCPUs (Intel Xeon), summing to 5.7 min.", "r²SCAN single point, 4 runs: from 9 s (12 atoms, 90 k-points, spin-polarised, light settings) to 23 s (12 atoms, 250 k-points) on 16 vCPUs, summing to 65 s.", "r²SCAN relaxation, 4 runs (12 atoms): from 8 s (54 k-points, 3 steps) to 20 s (128 k-points, 7 steps) on 16 vCPUs, summing to 51 s.", "r²SCAN single point with band energies (12 atoms, 128 k-points, bands at 137 k-points): 21 s on 16 vCPUs (Intel Xeon).", "Together these used 61 vCPU-minutes."]}}